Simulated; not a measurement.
{"formula": "LaMoO4", "space_group": "Cmcm", "property": "surface energy and band edges", "of": {"face": "(1 1 0)", "termination": "2 O, with Mo at 0.30 Å beneath it as cut"}, "method": {"name": "r²SCAN+U (U = 2.7 eV on Mo) on a slab, with HSE06 for the band edges that are marked so", "program": "dft", "known_error": "Magnets with a gap are untested, and on ten faces of other crystals ionisation energies were on average 0.8 eV too low in r²SCAN and 0.4 eV off in HSE06, and up to 1.7 and 1.1 too low. No slab in those tests had a U."}, "notes": ["The slab was started in the crystal's magnetic order, and no other was tried at the face.", "The band edges are the crystal's own, and leave out the face's states in the gap.", "The moments are sizes, for each element's outermost atoms, however deep those lie. Each is within a sphere whose radius is about 0.4 of its atom's shortest bond, so a change in that bond at the face changes the value by that alone.", "The cut breaks 8.1 La–O (2.41 Å) and 4.1 Mo–O (2.05 Å) bonds per nm², for the two new faces together.", "The slab is bare and stoichiometric. A learned potential (PET-OMat) chose its cut and starting positions, from which r²SCAN+U relaxed it, with its middle held. A reconstruction may have been missed.", "The remaining notes are on the crystal's structure and ground state.", "The gap in r²SCAN+U may be too narrow, but a U on Mo or W can also open a gap in a crystal that is really a metal.", "r²SCAN+U can choose the wrong magnetic order, or give one to a crystal that really has none.", "A U can give moments to a compound with one d electron that really has none, as it does the metal SrVO₃, and VO₂, whose ions really pair."], "caution": "Some of these results are doubtful; see the notes after them.", "structure": {"cell": {"a": 3.953, "b": 10.797, "c": 8.573}, "sites": [["La", "4a", 0, 0, 0], ["Mo", "4c", 0, 0.2988, 0.25], ["O", "4c", 0, 0.134, 0.25], ["O", "4c", 0, 0.8479, 0.25], ["O", "8f", 0, 0.3808, 0.0564]], "relaxed_in": "r²SCAN+U (U = 2.7 eV on Mo)", "starting_structure": "a calculated one from the Alexandria database", "slab": {"atoms": 72, "thickness_A": 22.3, "surface_cell": {"a": 5.75, "b": 8.57, "gamma": 90.0}}}, "values": {"surface_energy_J_per_m2": 0.6, "ionisation_energy_eV": 5.22, "electron_affinity_eV": 3.71, "ionisation_energy_hse06_eV": 5.32, "electron_affinity_hse06_eV": 3.42, "gap_at_face_eV": 1.06, "filled_surface_states_above_valence_top_eV": 0.46, "tensile_surface_stress_averaged_over_directions_N_per_m": 1.3, "outer_atoms_move_out_from_slab_middle_A": {"O": -0.02}, "moment_within_spheres_of_topmost_atoms_μB": {"Mo": 0.4}, "their_moment_within_spheres_in_the_crystal_μB": {"Mo": 0.45}}, "ground_state": {"method": "r²SCAN+U", "program": "dft", "energy_above_hull_meV_per_atom": 54, "magnetic_order": "antiferromagnetic"}, "notes_on_the_results": {"notes": ["In HSE06 the crystal and the slab may have their open shells in different states, so its band edges are less sure.", "The surface stress isn't converged with thickness: a thinner slab gives 0.9 N/m.", "In the slab's middle, the orbitals that have a U started from the crystal's own filling. Near its faces they went on from a thinner slab's, which had started from that too. The free atoms were slightly shaken. Some or all of the outer Mo ions ended in another filling than the crystal's. The outer ions' other fillings weren't searched, and one may lie lower.", "The remaining notes are on the crystal's structure and ground state.", "The crystal's relaxation began in space group P2_1/c with 24 atoms in the primitive cell, and ended within 0.03 Å of the higher symmetry of space group Cmcm.", "Another structure of this formula, one from Alexandria in space group C2/c, lies 44 meV per atom below the crystal."]}, "run_times": {"this_property": ["The learned potential PET-OMat, first guess at the structure, which DFT may not use (24 atoms): 11 s on 4 vCPUs (AMD EPYC).", "The learned potential PET-OMat, screening and relaxations of candidate slabs, 6 runs: from 8 s (at most 96 atoms) to 8.7 min (at most 96 atoms, 9 faces) on 16 vCPUs, summing to 20 min.", "r²SCAN+U relaxation in a fixed cell, 10 runs (spin-polarised): from 57 s (24 atoms, 39 k-points, 6 steps) to 21 min (144 atoms, 2 k-points, cell with vacuum, 15 steps) on 16 vCPUs (AMD EPYC), summing to 71 min.", "r²SCAN+U single point, 13 runs (spin-polarised): from 16 s (24 atoms, 45 k-points) to 7.7 min (216 atoms, 3 k-points, cell with vacuum) on 16 vCPUs (AMD EPYC), summing to 28 min.", "r²SCAN+U single point with band energies, 4 runs (spin-polarised): from 15 s (24 atoms, 24 k-points, bands at 1 k-point) to 26 min (216 atoms, 3 k-points, bands at 11 k-points, cell with vacuum) on 16 vCPUs (AMD EPYC), summing to 52 min.", "HSE06 single point with band energies, 2 runs (24 atoms, 24 k-points, bands at 4 k-points, spin-polarised): 58 to 79 s each on 16 vCPUs (AMD EPYC).", "PBEsol+U single point, 2 runs (24 atoms, 6 k-points, spin-polarised): 12 to 13 s each on 4 vCPUs (AMD EPYC).", "PBEsol+U search for the lowest filling of the orbitals (24 atoms, 6 k-points, spin-polarised, light settings): 80 s on 4 vCPUs (AMD EPYC).", "HSE06 single point (48 atoms, 6 k-points, spin-polarised, cell with vacuum): 62 min on 16 vCPUs (AMD EPYC).", "HSE06 single point (144 atoms, 2 k-points, spin-polarised, cell with vacuum): 3.3 h on 32 vCPUs (Intel Xeon).", "HSE06 single point, out of memory (144 atoms, 2 k-points, spin-polarised, cell with vacuum): 29 s on 16 vCPUs (AMD EPYC).", "Together these used 169 vCPU-hours.", "These runs were for 4 cuts of its faces together."]}}